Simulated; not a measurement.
{"formula": "Rb2NaAl6F21", "space_group": "C2", "property": "point defect", "of": {"defect": "Ba on Rb's site"}, "method": {"name": "r²SCAN supercell at one k-point, searched from several starting structures in PBEsol, corrected for its size, and set against HSE06's band edges", "program": "VASP 6.6.1, with our DFT code for the band edges and the permittivity, and pydefect 0.10.1 for the correction"}, "notes": ["The remaining notes are on the crystal's structure and ground state.", "The gap of a halide in r²SCAN is typically 25 to 35% too narrow, by our tests."], "caution": "Some of these results are doubtful; see the notes after them.", "values": {"host_band_gap_eV": 9.56, "stable_charges": [1, 0], "further_charges_may_be_stable": true, "transition_levels": [{"charges": "+1/0", "above_valence_band_eV": 8.31, "below_conduction_band_eV": 1.26, "kind": "electron localised at the defect"}], "formation_energy_with_fermi_level_at_valence_band_top_eV": {"+1": -6.37, "0": 1.93}, "formation_energy_with_fermi_level_in_mid_gap_eV": -1.59, "growth_for_these_energies": {"favours_the_defect": "most", "chemical_potentials_from_elements_at_0_K_eV": {"Ba": -2.68, "Rb": -1.34}, "in_equilibrium_with": ["elemental Al", "solid AlF₃ from the Materials Project", "solid Rb₂NaAl₃F₁₂ from the Materials Project", "solid BaAlF₅ from the Materials Project", "solid NaBaAl₂F₉ (structure by analogy)"]}, "unpaired_electrons": {"+1": 0, "0": 1}, "capture_of_a_carrier": {"charge_before": 0, "captures": "hole", "zero_phonon_line_eV": 8.31, "relaxation_energy_eV": 1.17, "mean_phonon_energy_meV": 49, "huang_rhys_factor": 24.0, "classical_barrier_to_nonradiative_capture_eV": 10.93, "emission_peak_if_radiative_eV": 7.14, "emission_width_at_300_K_eV": 0.65}}, "structure": {"cell": {"a": 12.044, "b": 6.976, "c": 10.148, "beta": 113.19}, "sites": [["Rb", "4c", 0.1369, 0, 0.9066], ["Na", "2a", 0, 0.4787, 0], ["Al", "4c", 0.0635, 0.4653, 0.6909], ["Al", "4c", 0.1867, 0.7162, 0.3069], ["Al", "4c", 0.1867, 0.2156, 0.3099], ["F", "2b", 0, 0.5127, 0.5], ["F", "4c", 0.0347, 0.6492, 0.2863], ["F", "4c", 0.0525, 0.2841, 0.3395], ["F", "4c", 0.1076, 0.224, 0.1252], ["F", "4c", 0.1231, 0.4226, 0.8757], ["F", "4c", 0.1454, 0.9649, 0.3118], ["F", "4c", 0.1401, 0.7172, 0.12], ["F", "4c", 0.1603, 0.2835, 0.6642], ["F", "4c", 0.1754, 0.6498, 0.7119], ["F", "4c", 0.2305, 0.7047, 0.4989], ["F", "4c", 0.2308, 0.4658, 0.3133]], "relaxed_in": "r²SCAN", "starting_structure": "a calculated one from the Open Quantum Materials Database"}, "ground_state": {"method": "r²SCAN", "program": "our DFT code", "energy_above_hull_meV_per_atom": 1, "magnetic_order": "none"}, "notes_on_the_results": {"notes": ["By its imaginary polar vibration the perfect crystal would distort at 0 K, and these numbers are for the undistorted form.", "Charges from +1 to −1 were calculated, in a supercell of 90 atoms whose images lie 10.1 Å apart. There, at one mean-value k-point, away from Γ, VASP relaxed ten defect structures with PBEsol, and then, with r²SCAN, the best at each charge that the defect held. A relaxation stops, often at its first step in the second functional, once it is predicted to gain under 4 meV more in the first or 8 meV in the second, and that gain is counted. One that runs out of steps may have up to 50 meV left. The size correction (after Kumagai and Oba) uses a static permittivity taken as 4.8 to 11.7 by axis. In our DFT code's perturbation theory with r²SCAN a polar vibration is imaginary, at 25i cm⁻¹, so the crystal has no static permittivity of its own, and that vibration is taken as real and very soft.", "Aligned by the mean electrostatic potential, HSE06's valence-band top lies 1.14 eV below r²SCAN's, and its conduction-band bottom 0.19 eV above r²SCAN's, whose gap is 8.24 eV with the supercell's settings. Unless it is said below, a deep level stays put while those edges move, so its depth changes by that edge's shift.", "At the level (+1/0) the electron is localised on a single Ba (one with 11 F neighbours). Its energy is taken from the orbital that it fills, in the distorted cell with that orbital empty, since r²SCAN would spread it out, and moves with the conduction-band bottom from r²SCAN to HSE06. It isn't known whether the defect can turn negative, since no starting structure put a second electron into the first one's distortion.", "At a charge of +1, it has 12 F at 2.65 to 3.42 Å, where Rb had 12 F at 2.85 to 3.30 Å. At a charge of 0 the defect has the localised electron. 75% of its orbital is on one Ba, with 11% on one Rb nearby. The Ba's 11 bonds to F, of 2.65 to 3.37 Å, change by between −0.05 and +0.32 Å. The Ba moves 0.31 Å relative to those neighbours.", "These energies put the crystal 1 meV per atom above its competing phases of other formulas, which is within the functional's error, so it is taken as level with them, which narrows the chemical potentials' range or fixes them.", "At a charge of 0 the defect can capture a hole from the valence-band top, which frees 8.31 eV. The atoms then move, by 4.6 amu^½ Å in mass-weighted distance, and give 1.17 eV to phonons, so the emission peaks at 7.14 eV. Of that relaxation, 0.67 eV is the correction for the cell's size, mostly for the ions' polarisation beyond it. The motion and its forces are only those within the cell. By the forces that set off that motion, the phonons' mean energy is 49 meV, and so the Huang–Rhys factor is 24. That makes the band 0.56 eV wide at half its height in the cold, and 0.65 eV at 300 K. The two states' parabolas cross 10.9 eV up, which is the classical barrier to capture without light. Any error in HSE06's gap passes into these energies. Stiff modes rule the phonons' mean energy, so the Huang–Rhys factor is a lower bound. The hole is taken from its band's edge, though by this method it first traps itself in this crystal, by 1.97 eV, which would lower the zero-phonon line by as much. In our tests in GaN, this method's emission peaks were 0.15 to 0.9 eV too low.", "At a charge of −1 the extra electrons spread widely from each of the search's usual starting structures that settled in PBEsol, whose conduction band lies too low. So four distorted starting structures were relaxed again at a k-point where that band lies 0.80 eV higher. None gave a settled structure with those electrons localised in the gap. A DX centre isn't ruled out.", "F₂ is taken as no richer than at 1000 K and 1 bar, and all else is at 0 K. With the Fermi level less than 6.37 eV above the valence-band top its energy is below zero, so it would form until it had pushed the Fermi level back.", "Only the nearest neighbours are listed, so longer bonds may be left out. HSE06 often makes so wide a gap too narrow, by a few tenths of an eV or, in the widest, by over 2 eV, so levels may lie further from one edge or both than is given, and one just inside the true gap may be missed. The edges' error also passes into the formation energies of charged states, and of those with a shallow or localised carrier."], "on_the_method": {"known_error": "Twenty donors' levels were 0.15 eV from measured ones on average, but the seven deeper than 0.1 eV were 0.4 off and the worst 1.4; formation energies were 0.5 eV off for Schottky and Frenkel pairs, nearly all in halides, and a like calculation of neutral oxygen vacancies was 0.8 eV off."}}, "run_times": {"this_property": ["Our DFT code, r²SCAN single point (30 atoms, 24 k-points): 16 s on 4 vCPUs (Intel Xeon).", "Our DFT code, HSE06 single point with band energies (30 atoms, 15 k-points, bands at 1 k-point): 95 s on 16 vCPUs (Intel Xeon).", "Our DFT code, r²SCAN single point with band energies (30 atoms, 63 k-points, bands at 4 k-points): 8 s on 16 vCPUs (AMD EPYC).", "Our DFT code, r²SCAN DFPT Γ-point phonons, permittivity and Born charges with their ground state (30 atoms, 24 k-points, further k-points of its own for the field's response): 1.7 min on 16 vCPUs (Intel Xeon).", "pydefect, finite-size charge corrections, 17 runs: 2 to 4 s each on 4 vCPUs, summing to 40 s.", "Its runs, timed or not, include those on the perfect crystal, and any on an element, but not those behind its hull of competing phases."]}}